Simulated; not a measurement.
{"formula": "KFeSeS", "space_group": "C2", "property": "Bader charges", "method": {"name": "r²SCAN+rVV10, with Bader's analysis of the density", "program": "our DFT code", "known_error": "In our tests on over 100 crystals, our DFT code's and VASP's mean charges of an element differed by 0.01 e in the median, and by about 0.3 e at most, in perchlorates, where our DFT code's match a calculation with all the electrons."}, "notes": ["A Bader charge is not an oxidation state: in a salt it's usually smaller, and in an alloy it also counts how the atoms share the space.", "Our own script averages the atoms' charges, and gives any maximum of the density on a bond between two like atoms of a non-metal or metalloid to those atoms.", "The remaining notes are on the crystal's structure and ground state.", "Without a U, the gap in r²SCAN+rVV10 of a compound with moments on an open d shell can be several times too narrow.", "r²SCAN+rVV10 can choose the wrong magnetic order, or give one to a crystal that really has none."], "structure": {"cell": {"a": 7.137, "b": 11.382, "c": 5.515, "beta": 113.65}, "sites": [["K", "2a", 0, 0, 0], ["K", "2b", 0, 0.28, 0.5], ["Fe", "2a", 0, 0.6421, 0], ["Fe", "2b", 0, 0.6496, 0.5], ["Se", "4c", 0.2063, 0.5268, 0.3624], ["S", "4c", 0.1923, 0.7521, 0.8565]], "relaxed_in": "r²SCAN+rVV10", "starting_structure": "a calculated one from the Materials Project"}, "values": {"mean_charges_e": {"K": 0.83, "Fe": 1.01, "Se": -0.88, "S": -0.97}, "mean_basin_volumes_Å3": {"K": 21.7, "Fe": 12.1, "Se": 35.9, "S": 32.9}}, "ground_state": {"method": "r²SCAN+rVV10", "program": "our DFT code", "energy_above_hull_meV_per_atom": 3, "magnetic_order": "ferrimagnetic"}, "notes_on_the_results": {"notes": ["The remaining notes are on the crystal's structure and ground state.", "Its opposed Fe moments are equal, as in an antiferromagnet, and it counts as ferrimagnetic only because no symmetry relates their sites."]}, "run_times": {"this_property": ["Our DFT code, r²SCAN+rVV10 single point with Bader charges (8 atoms, 192 k-points, spin-polarised): 32 s on 16 vCPUs (AMD EPYC)."]}}